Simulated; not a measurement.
{"formula": "WSi2", "space_group": "I4/mmm", "property": "relaxed structure and ground state", "method": {"name": "AM05", "program": "VASP 6.6.1", "in_general": "The crystal is relaxed with density functional theory in VASP, a plane-wave PAW code, using AM05, a GGA functional, with spin. DFT starts from a learned potential's guess (PET-MAD or PET-OMat) where that lies near the starting structure, and from the starting structure too where the guess goes far. A few collinear magnetic orders are tried wherever a moment survives, and the relaxation keeps the starting symmetry unless such an order lowers it. All this is at 0 K, for perfectly ordered crystals, without zero-point energy, spin–orbit coupling, a Hubbard U or long-range dispersion forces. VASP gives the energies, forces and stresses, and our own optimiser moves the atoms and the cell, with the stress corrected for the finite cutoff."}, "structure": {"cell": {"a": 3.193, "c": 7.805}, "sites": [["W", "2a", 0, 0, 0], ["Si", "4e", 0, 0, 0.3343]], "relaxed_in": "AM05", "starting_structure": "a measured one from the Crystallography Open Database", "before_relaxation": {"space_group": "I4/mmm", "cell": {"a": 3.214, "c": 7.83}, "sites": [["W", "2a", 0, 0, 0], ["Si", "4e", 0, 0, 0.3347]]}}, "values": {"volume_Å3_per_atom": 13.26, "density_g_per_cm3": 10.02, "formation_energy_eV_per_atom": -0.502, "band_gap_eV": 0.0, "magnetic_order": "none"}, "measured": ["Measured at an unlisted temperature: a = 3.214 Å and c = 7.830 Å (Materials Research Society Symposia Proceedings 646 N4.3.1, 2001; COD 1532195). The relaxed volume is 1.6% smaller. In the measured cell, the relaxed fractional coordinates put every atom within 0.01 Å of its measured place."], "notes_on_the_results": {"notes": ["Relaxed WSi₂: space group I4/mmm, 3 atoms in the primitive cell, 13.26 Å³ per atom, 10.02 g/cm³", "Neighbours: W has 10 Si (8 at 2.60 and 2 at 2.61 Å) and 4 W at 3.19 Å. Si has 5 Si (1 at 2.59 and 4 at 2.61 Å) and 5 W (4 at 2.60 and 1 at 2.61 Å).", "Formation energy: −0.502 eV per atom, from bcc W (space group Im-3m) and Si (space group Fd-3m).", "Magnetism: no moments. No lower state came from starting with parallel spins.", "Band gap (AM05): none, so it is a metal. Its electrons could fill whole bands, but these overlap the next by at least 1.30 eV. The density of states at the Fermi level, averaged over about 0.1 eV, is 0.08 per eV per atom."]}, "run_times": {"this_calculation": ["VASP, AM05 single point, 3 runs (3 atoms, light settings): from 7 s (576 k-points) to 17 s (576 k-points, spin-polarised) on 16 vCPUs, summing to 33 s.", "The learned potential PET-OMat, finite-difference Hessian to precondition DFT's relaxation, 2 runs (3 atoms): 12 s each on 4 vCPUs (AMD EPYC).", "VASP, AM05 relaxation, 2 runs (3 atoms, 3 steps): 22 s (512 k-points) and 50 s (3,087 k-points) on 16 vCPUs.", "VASP, AM05 single point with band energies (3 atoms, 1,125 k-points, bands at 284 k-points): 25 s on 16 vCPUs (AMD EPYC).", "Together these used 36 vCPU-minutes."]}}